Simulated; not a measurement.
{"formula": "MgSnF6", "space_group": "R-3", "property": "Seebeck coefficient against doping and temperature", "of": {"carriers": "holes"}, "method": {"name": "Boltzmann equation at a constant relaxation time, on HSE06's bands with spin–orbit coupling, as our own script fitted them to its levels and r²SCAN's", "program": "The DFT code and BoltzTraP2 26.3.1", "known_error": "In our only tests with gaps over 1 eV in r²SCAN, on three oxides and TiCoSb, whose gaps reach 2.2 eV, it fell short of all 14 measured coefficients, typically by a third."}, "notes": ["BoltzTraP2 interpolated the bands from 91 k-points that symmetry leaves distinct, and misses further points near the edges by about 1 meV.", "Each mass is that of one parabolic band with as many holes and the same conductivity or Seebeck coefficient.", "The values without an axis are for grains of all orientations side by side.", "While one sign of carrier conducts, the coefficient depends on how the relaxation time changes with energy, and not on its length. The second set of values has scattering in proportion to the density of states, which in doped crystals missed measurements by more, nearly always falling short, and sometimes had the wrong sign.", "Doping only moves the Fermi level in the static crystal's bands, which is crude at 10²¹ per cm³. Phonon drag and polarons are left out, and whether the crystal can be so doped or so heated isn't calculated.", "The remaining notes are on the crystal's structure and ground state.", "The gap of a halide in r²SCAN is typically 25 to 35% too narrow, by our tests."], "caution": "Some of these results are doubtful; see the notes after them.", "values": {"net_doping_per_cm3": [1e+18, 1e+19, 1e+20, 1e+21], "seebeck_coefficient_microvolt_per_K": {"300 K": [859, 661, 463, 267], "600 K": [908, 710, 512, 313], "900 K": [938, 740, 541, 343]}, "seebeck_coefficient_with_scattering_by_density_of_states_microvolt_per_K": {"300 K": [802, 603, 406, 216], "600 K": [886, 687, 489, 292], "900 K": [924, 726, 527, 329]}, "seebeck_coefficient_by_axis_microvolt_per_K": {"a": {"300 K": [875, 677, 479, 281], "600 K": [914, 715, 517, 318], "900 K": [939, 741, 543, 344]}, "c": {"300 K": [837, 638, 440, 246], "600 K": [899, 701, 503, 305], "900 K": [935, 737, 539, 340]}}, "conductivity_over_relaxation_time_1e18_per_ohm_m_s": {"300 K": [0.0026, 0.026, 0.26, 2.6], "600 K": [0.002, 0.02, 0.2, 1.9], "900 K": [0.0015, 0.015, 0.15, 1.5]}, "conductivity_over_relaxation_time_by_axis_1e18_per_ohm_m_s": {"a": {"300 K": [0.0023, 0.023, 0.23, 2.3], "600 K": [0.0019, 0.019, 0.19, 1.8], "900 K": [0.0014, 0.014, 0.14, 1.4]}, "c": {"300 K": [0.0033, 0.033, 0.32, 3.1], "600 K": [0.0022, 0.022, 0.22, 2.1], "900 K": [0.0016, 0.016, 0.16, 1.6]}}, "fermi_level_below_the_valence_band_top_eV": {"300 K": [-0.19, -0.13, -0.07, -0.01], "600 K": [-0.45, -0.33, -0.21, -0.09], "900 K": [-0.71, -0.54, -0.36, -0.18]}, "conductivity_mass_in_electron_masses": {"300 K": [11, 11, 11, 11], "600 K": [14, 14, 14, 15], "900 K": [19, 19, 19, 19]}, "seebeck_mass_in_electron_masses": {"300 K": [17, 17, 17, 17], "600 K": [12, 12, 12, 12], "900 K": [10, 10, 10, 10]}, "highest_power_factor_over_relaxation_time_1e10_W_per_m_K2_s": {"300 K": 18, "600 K": 19, "900 K": 17}, "doping_at_that_power_factor_per_cm3": {"300 K": 1e+21, "600 K": 1e+21, "900 K": 1e+21}, "seebeck_coefficient_at_that_power_factor_microvolt_per_K": {"300 K": 267, "600 K": 313, "900 K": 343}, "gap_of_these_bands_eV": 7.79}, "structure": {"cell": {"a": 5.194, "c": 13.744}, "sites": [["Mg", "3a", 0, 0, 0], ["Sn", "3b", 0, 0, 0.5], ["F", "18f", -0.0006, 0.3875, 0.7503]], "relaxed_in": "r²SCAN", "starting_structure": "a calculated one from the Materials Project"}, "ground_state": {"method": "r²SCAN", "program": "dft", "energy_above_hull_meV_per_atom": 0, "magnetic_order": "none"}, "notes_on_the_results": {"notes": ["The holes are so heavy that they may hop rather than move in bands, which the calculation assumes.", "The bands are r²SCAN's, corrected by a fit to HSE06's own levels at 53 k-points. Near the edges the fit misses a point that is left out of it by about 4 meV, on average.", "The bands have a gap of 7.79 eV, against a gap of 6.31 eV in r²SCAN with spin–orbit coupling.", "Within 0.3 eV of their top, the valence bands have maxima at Γ (one valley), at Γ (one valley, 0.02 eV lower), at a point near k = (0.35, 0.17, 0.11) (2 valleys, 0.22 eV lower), at the zone-boundary point k = (0.5, 0, 0.5) (3 valleys, 0.27 eV lower) and further off at other points. Here k is in the reciprocal axes of the conventional cell. Valleys with a barrier of under 15 meV between them count as one.", "The highest power factor is sought among the dopings of 10¹⁷ to 10²¹ per cm³ that give the coefficient the carriers' own sign, and leave the Fermi level within 0.5 eV of the gap. At 300, 600 and 900 K it is still rising at one of those limits.", "The remaining notes are on the crystal's structure and ground state.", "Learned potentials relaxed some other structures of this formula and put them higher, and DFT didn't calculate them, so one may still be lower."]}, "run_times": {"this_property": ["r²SCAN+SOC single point with band energies, 2 runs (8 atoms, 98 k-points): 8 s (bands at 60 k-points) and 8 s (bands at 52 k-points) on 16 vCPUs (AMD EPYC).", "r²SCAN+SOC single point with band energies, 2 runs (8 atoms, 98 k-points): 11 s (bands at 3 k-points) and 12 s (bands at 14 k-points) on 4 vCPUs (Intel Xeon).", "Gaussian-process model of a hybrid's correction to the bands, 3 runs: 1 to 2 s each on 4 vCPUs (Intel Xeon), summing to 5 s.", "HSE06+SOC single point with band energies, 2 runs (8 atoms, 4×4×4 k-mesh, light settings): 57 s (bands at 22 k-points) and 60 s (bands at 17 k-points) on 16 vCPUs (AMD EPYC).", "BoltzTraP2, band interpolation and Boltzmann transport (8 atoms, 12 bands, 91 irreducible k-points): 9 s on 4 vCPUs (Intel Xeon).", "BoltzTraP2, band interpolation and search for valleys (8 atoms, 12 bands, 91 irreducible k-points): 3 s on 4 vCPUs (Intel Xeon).", "Together these used 38 vCPU-minutes."]}}